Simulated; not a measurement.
{"formula": "Ac3Al5SnO14", "space_group": "P321", "property": "Mössbauer parameters", "of": {"nucleus": "119Sn"}, "method": {"name": "r²SCAN", "program": "dft", "known_error": "In our tests its isomer shifts missed 27 measured ones by 0.12 mm/s on average, and its splittings were typically a quarter off, and too large for tin(II)."}, "notes": ["The parameters are for atoms at rest. Velocities are for the γ ray of 23.87 keV. The splitting has the sign of eQVzz, for the excited level's tabulated quadrupole moment Q of −132 mb (Stone, IAEA, INDC(NDS)-0833, 2021).", "The isomer shift is against CaSnO₃ or SnO₂, from the density at the nucleus by a straight line that is fitted to the measured shifts of 27 sites. How well it ranks similar crystals hasn't been tested.", "Spin–orbit coupling is left out, which can move the gradients at and beside Sn. In our tests it moved some heavy elements' by next to nothing, and Bi's in Bi₂Se₃ by over half.", "The remaining notes are on the crystal's structure and ground state.", "The gap in r²SCAN is typically 20 to 30% too narrow, by our tests."], "values": {"sites": {"Sn": {"isomer_shift_mm_per_s": 0.05, "quadrupole_splitting_mm_per_s": 0.3, "Vzz_1e21_V_per_m2": -3.6, "asymmetry": 0, "Vzz_axis": "along c"}}}, "structure": {"cell": {"a": 8.341, "c": 5.1}, "sites": [["Al", "2d", "1/3", "2/3", 0.0263], ["Al", "3e", 0.2518, 0, 0], ["Ac", "3f", 0.5725, 0, 0.5], ["Sn", "1b", 0, 0, 0.5], ["O", "2d", "1/3", "2/3", 0.6861], ["O", "6g", 0.0995, 0.8717, 0.7421], ["O", "6g", 0.1577, 0.4606, 0.1665]], "relaxed_in": "r²SCAN", "starting_structure": "a guess, made by putting other elements into another crystal's structure, and relaxing or resizing it with learned potentials"}, "ground_state": {"method": "r²SCAN", "program": "dft", "energy_above_hull_meV_per_atom": 0, "magnetic_order": "none"}, "notes_on_the_results": {"notes": ["By Löwdin's projections, Sn's valence shell holds 0.76 s and 1.44 p electrons, of which the p orbital along the axis of Vzz holds 0.49 electrons, and the two across it 0.48 each on average. These counts move charge from anions to cations, so they compare only between sites with like neighbours, and to about 0.03 electron. In our tests an imbalance of under 0.2 electron followed the gradient poorly. In a few test crystals an s electron was worth about +3.6 mm/s of shift, and a p electron −0.4."]}, "run_times": {"this_property": ["r²SCAN single point with electric field gradients (23 atoms, 180 k-points): 66 s on 4 vCPUs (Intel Xeon).", "r²SCAN single point (23 atoms, 180 k-points): 44 s on 4 vCPUs (AMD EPYC).", "Together these used 7.3 vCPU-minutes."]}}